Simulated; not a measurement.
{"formula": "Pa2CTe2", "space_group": "C2/m", "property": "relaxed structure and formation energy", "method": {"name": "r²SCAN", "program": "dft", "known_error": "On compounds of Pa to Cm in our tests, with or without rVV10, it missed over 50 measured formation enthalpies by 0.07 to 0.08 eV per atom and 147 volumes by 2.2% on average. Its competing phases and elements may have used any of our builds. Put on one zero, their energies agreed within 0.13 meV per atom in nine of ten, but about one magnetic run in fifty ended in another state."}, "notes": ["A learned potential took the relaxation's first steps, and DFT finished it. No distortion of lower symmetry was looked for, except any that an order of spins or orbitals brings, so the crystal may be unstable against one.", "The values with spin–orbit coupling rest on a further run, with no atom moved and the spins started along c. All the others leave it out. With Pa to Cm we haven't tested the coupling's effect on the formation energy against measurement, and it can differ much between functionals and between programs.", "The hull is built from a list of measured and predicted phases of these elements, in the same method. Most of those were relaxed by a learned potential and then loosely by DFT, which in a few left the potential's cell as it was.", "In our tests the cohesive energies of Th to Cm missed by up to 1 eV per atom.", "The states at the Fermi level are averaged over about 0.1 eV.", "A label such as Pa1 counts that element's sites, in the structure's order.", "Our list of phases has no other structure of this formula, so none was compared.", "Few compounds of Pa have been made, so a missing competing phase is likelier than usual.", "A partly filled 5f shell has several states in r²SCAN, and a calculation can end in one that is up to 0.1 eV per atom above the lowest, with another gap and another ranking of the magnetic orders. In our tests, r²SCAN's volumes for metals with moments on uranium, plutonium or americium ran from 6% too small to 15% too large.", "Protactinium has no stable isotope, so this crystal is radioactive.", "DFT can miss strong correlation in the 5f bands of protactinium, so the real states at the Fermi level may be quite different.", "r²SCAN can give a metal moments that are too large, or that the real one lacks, and can choose the wrong order."], "caution": "Some of these results are doubtful; see the notes after them.", "structure": {"cell": {"a": 13.459, "b": 3.938, "c": 11.54, "beta": 124.44}, "sites": [["Pa", "4i", 0.0277, 0, 0.17], ["Pa", "4i", 0.1775, 0, 0.5663], ["C", "4i", 0.2082, 0, 0.3855], ["Te", "4i", 0.3342, 0, 0.9109], ["Te", "4i", 0.4628, 0, 0.3304]], "relaxed_in": "r²SCAN", "before_relaxation": {"source": "a calculated one from the Open Quantum Materials Database", "space_group": "C2/m", "cell": {"a": 13.339, "b": 3.93, "c": 11.475, "beta": 124.67}, "sites": [["Pa", "4i", 0.0258, 0, 0.1702], ["Pa", "4i", 0.1795, 0, 0.5691], ["C", "4i", 0.206, 0, 0.385], ["Te", "4i", 0.335, 0, 0.9119], ["Te", "4i", 0.4611, 0, 0.3301]]}}, "values": {"formation_energy_eV_per_atom": -0.951, "energy_above_hull_meV_per_atom": 0, "cohesive_energy_eV_per_atom": 5.93, "band_gap_eV": 0.0, "states_at_fermi_level_per_eV_per_atom": 0.32, "unenhanced_sommerfeld_coefficient_mJ_per_K2_per_mol_of_atoms": 0.76, "density_g_per_cm3": 9.6, "volume_Å3_per_atom": 25.22, "magnetic_order": "antiferromagnetic", "kind_of_order_is_decided_in_this_method": true, "net_moment_μB_per_formula_unit": 0.0, "formation_energy_with_spin_orbit_eV_per_atom": -0.962, "band_gap_with_spin_orbit_eV": 0.0, "states_at_fermi_level_with_spin_orbit_per_eV_per_atom": 0.4, "dimensions_of_bonding": 3, "is_polar": false, "nearest_neighbours_Å": {"Pa–C": 2.29, "Pa–Te": 3.14}, "neighbours": {"Pa1": "1 C at 2.29 Å, 6 Te (2 at 3.14, 2 at 3.19 and 2 at 3.28 Å) and 1 Pa at 3.56 Å", "Pa2": "3 C (1 at 2.34 and 2 at 2.36 Å) and 5 Te (3 at 3.28 and 2 at 3.38 Å)", "C": "4 Pa (1 at 2.29, 1 at 2.34 and 2 at 2.36 Å)", "Te1": "5 Pa (2 at 3.19 and 3 at 3.28 Å)", "Te2": "6 Pa (2 at 3.14, 2 at 3.28 and 2 at 3.38 Å) and 1 Te at 3.45 Å"}, "lowest_mixture_of_other_formulas": [{"formula": "Pa2Te3", "space_group": "Pnma", "share_of_atoms": 0.5, "formation_energy_eV_per_atom": -1.015, "structure_is_by_analogy": true}, {"formula": "Pa2C2Te", "space_group": "I4/mmm", "share_of_atoms": 0.5, "formation_energy_eV_per_atom": -0.82, "structure_is_from": "our own calculations"}], "energy_above_that_mixture_meV_per_atom": -33}, "notes_on_the_results": {"notes": ["Through its 1 C and 6 Te, Pa1 shares faces with 4 Pa, edges with 5 Pa, and corners with 6 Pa. Through its 3 C and 5 Te, Pa2 shares faces with 4 Pa, edges with 7 Pa, and corners with 6 Pa.", "The formation energy is relative to tetragonal Pa, graphite and trigonal Te.", "The relaxed crystal is itself among the listed phases, one from Alexandria.", "The moments on protactinium are the spins alone, without the orbital moment, which opposes the spin and is usually as large or larger. The real moments on protactinium, and their order, may be quite different, and in many such metals they vanish."]}, "run_times": {"relaxation_and_ground_state": ["The learned potential PET-MAD, first guess at the structure, which DFT may not use (10 atoms): 15 s on 4 vCPUs (AMD EPYC).", "r²SCAN single point, 2 runs (10 atoms): 21 s (160 k-points, light settings) and 27 s (36 k-points, spin-polarised) on 4 vCPUs (Intel Xeon).", "r²SCAN single point, 29 runs (spin-polarised): from 8 s (20 atoms, 80 k-points, light settings) to 1.9 min (40 atoms, 72 k-points, light settings) on 16 vCPUs, summing to 17 min.", "r²SCAN relaxation (10 atoms, 160 k-points, spin-polarised, 6 steps): 42 s on 16 vCPUs (Intel Xeon).", "r²SCAN single point with band energies (20 atoms, 216 k-points, bands at 161 k-points, spin-polarised): 1.7 min on 16 vCPUs (Intel Xeon).", "r²SCAN single point with density of states (20 atoms, 48 k-points, 384-point k-mesh for the density of states, spin-polarised): 85 s on 16 vCPUs (Intel Xeon).", "r²SCAN+SOC single point with density of states (20 atoms, 48 k-points, 384-point k-mesh for the density of states): 5.5 min on 16 vCPUs (Intel Xeon).", "Together these used 7.2 vCPU-hours."]}}